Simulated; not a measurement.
{"formula": "C8H6CuN3", "space_group": "P2_1/c", "property": "orbital make-up of the electronic states", "method": {"name": "r²SCAN+rVV10, with Löwdin's projections of the states", "program": "our DFT code", "known_error": "In our tests on 61 crystals, our DFT code and VASP agreed within 0.05 eV on a centre and 1 point on a share nine times in ten, but another choice of orbitals often changes a share by 10 to 60% of itself, and typically moves a centre by 0.1 eV, or by 0.3 for an early metal's d and 0.7 for a metal's p."}, "notes": ["Our DFT code projects the states on free atoms' orbitals, made orthogonal by Löwdin's method, and our own script averages over energy, so counts and shares are approximate.", "A shell's centre is the mean energy of the middle 80% of its filled states, over all its element's atoms, and its marks are the means around their 10% and 90% points. Its count includes its share of the bonds, so a formally empty shell has one too.", "Energies are from the valence-band top, and states are counted down to −12 eV. A shell may have gaps between its marks, so its centre is a mean and needn't be a level. Weight in a distant band can pull a mark far out, and the centre too.", "The shares of the highest filled and the lowest empty state are means over any states that are degenerate with them. Those within 0.3 eV can differ, since a flatter band nearby can outweigh that state.", "The rest of the states lies in shells that aren't named, such as most elements' outer s, or in no orbital, as between the atoms. Most metals' empty p shells aren't projected on, so their neighbours' counts and shares take in part of that weight.", "The remaining notes are on the crystal's structure and ground state.", "The gap in r²SCAN+rVV10 is typically 20 to 30% too narrow, by our tests."], "caution": "Some of these results are doubtful; see the notes after them.", "values": {"filled_shells": {"Cu 3d": {"electrons_per_atom": 9.7, "centre_eV": -1.26, "lower_mark_eV": -3.3, "upper_mark_eV": -0.3}, "C 2p": {"electrons_per_atom": 2.5, "centre_eV": -6.17, "lower_mark_eV": -9.9, "upper_mark_eV": -2.2}, "N 2p": {"electrons_per_atom": 3.6, "centre_eV": -5.71, "lower_mark_eV": -10.0, "upper_mark_eV": -2.6}, "H 1s": {"electrons_per_atom": 0.7, "centre_eV": -7.41, "lower_mark_eV": -10.5, "upper_mark_eV": -4.9}}, "shares_within_0.3_eV_of_the_valence_band_top_percent": {"Cu 3d": 66, "N 2p": 15, "C 2p": 8, "H 1s": 1, "the rest": 10}, "shares_within_0.3_eV_of_the_conduction_band_bottom_percent": {"C 2p": 57, "N 2p": 33, "Cu 3d": 4, "H 1s": 1, "the rest": 5}, "shares_of_the_highest_filled_state_percent": {"Cu 3d": 66, "N 2p": 17, "C 2p": 7, "the rest": 10}, "shares_of_the_lowest_empty_state_percent": {"C 2p": 57, "N 2p": 31, "Cu 3d": 2, "H 1s": 1, "the rest": 9}}, "structure": {"cell": {"a": 5.902, "b": 12.58, "c": 10.625, "beta": 120.73}, "sites": [["Cu", "4e", 0.1005, 0.056, 0.2292], ["C", "4e", 0.0731, 0.2439, 0.8751], ["C", "4e", 0.1661, 0.1634, 0.9773], ["C", "4e", 0.1992, 0.0586, 0.6765], ["C", "4e", 0.4039, 0.7, 0.4797], ["C", "4e", 0.4365, 0.1397, 0.0558], ["C", "4e", 0.4401, 0.0645, 0.6852], ["C", "4e", 0.4604, 0.5574, 0.3345], ["C", "4e", 0.4855, 0.2212, 0.4155], ["N", "4e", 0.2112, 0.5181, 0.2702], ["N", "4e", 0.2277, 0.1974, 0.3432], ["N", "4e", 0.3946, 0.0086, 0.2154], ["H", "4e", 0.0283, 0.1161, 0.9924], ["H", "4e", 0.0233, 0.1049, 0.611], ["H", "4e", 0.1357, 0.7377, 0.1866], ["H", "4e", 0.1927, 0.6868, 0.4236], ["H", "4e", 0.393, 0.6727, 0.1114], ["H", "4e", 0.5028, 0.1159, 0.6275]], "relaxed_in": "r²SCAN+rVV10", "starting_structure": "a measured one from the Crystallography Open Database"}, "ground_state": {"method": "r²SCAN+rVV10", "program": "our DFT code", "energy_above_hull_meV_per_atom": 205, "magnetic_order": "none"}, "notes_on_the_results": {"notes": ["What a shell has below the lowest energy that is counted, as in the 2s bands of N, O and F, is left out, so its count can be short. That limit may run through a band here, so the marks and centres of H 1s may depend on it.", "The remaining notes are on the crystal's structure and ground state.", "Its volume ends 7% smaller than in the measured structure from which it began. The calculation leaves out thermal and zero-point expansion."]}, "run_times": {"this_property": ["Our DFT code, r²SCAN+rVV10 single point with density of states (72 atoms, 45 k-points, 300-point k-mesh for the density of states): 2.5 min on 16 vCPUs (AMD EPYC)."]}}